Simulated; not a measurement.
{"formula": "Ca3Ag6Sn5", "space_group": "Immm", "property": "plasma frequency and Fermi velocity", "method": {"name": "r²SCAN", "program": "The DFT code and BoltzTraP2 26.3.1", "known_error": "In our tests on 28 metals, its plasma frequencies missed the measured ones by 13% in the median and were mostly too high, most of all in the magnets Fe and FeSn, at 1.7 and 2.6 times the measured."}, "notes": ["BoltzTraP2 interpolated the bands from 818 irreducible k-points. The sums over the Fermi surface are at 300 K, without spin–orbit coupling. The plasma frequency is Drude's, unscreened. All electrons are taken to have one mean free path λ, which isn't calculated. Correlations that make electrons heavier are left out.", "The remaining notes are on the crystal's structure and ground state.", "r²SCAN puts grey tin, the reference for Sn, about 0.1 eV per atom too far below white tin, the metal (against the real difference in Mehl et al., arXiv:2010.07168). So a metal's formation energy can be about 0.1 eV too high for each Sn atom, as our fit to measured intermetallics also finds, with a wide scatter. That changes its energy above the hull only where elemental Sn is a competing phase."], "values": {"plasma_frequency_eV": 4.18, "rms_fermi_velocity_1e5_m_per_s": 6.29, "resistivity_times_mean_free_path_1e-16_ohm_m2": 19.5, "lowest_plasma_frequency_eV": 3.33, "highest_plasma_frequency_eV": 5.02, "resistivity_times_mean_free_path_along_best_axis_1e-16_ohm_m2": 15.7, "resistivity_times_mean_free_path_along_worst_axis_1e-16_ohm_m2": 26.7}, "structure": {"cell": {"a": 4.663, "b": 10.197, "c": 13.647}, "sites": [["Ca", "2a", 0, 0, 0], ["Ca", "4i", 0, 0, 0.3043], ["Ag", "4h", 0, 0.1875, 0.5], ["Ag", "8l", 0, 0.2817, 0.131], ["Sn", "2d", 0.5, 0, 0.5], ["Sn", "8l", 0, 0.3584, 0.335]], "relaxed_in": "r²SCAN", "starting_structure": "a calculated one from the Alexandria database"}, "ground_state": {"method": "r²SCAN", "program": "dft", "energy_above_hull_meV_per_atom": 11, "magnetic_order": "none"}, "notes_on_the_results": {"notes": ["The plasma frequency is 5.02 eV along b, 4.02 along a and 3.33 along c, with a root mean square of 4.18. On their own k-mesh, these sums have 0.39 states per eV and atom at the Fermi level.", "The resistivity times λ is 15.7 × 10⁻¹⁶ Ω m² along b, 19.0 along a and 26.7 along c, with a harmonic mean of 19.5."]}, "run_times": {"this_property": ["r²SCAN single point with band energies, 7 runs (14 atoms, 135 k-points): from 14 s (bands at 54 k-points) to 54 s (bands at 320 k-points) on 16 vCPUs (AMD EPYC), summing to 4.7 min.", "BoltzTraP2, band interpolation and Boltzmann transport, 4 runs (14 atoms): from 5 s (6 bands, 54 irreducible k-points) to 15 s (7 bands, 120 irreducible k-points) on 4 vCPUs, summing to 36 s.", "Together these used 77 vCPU-minutes."]}}